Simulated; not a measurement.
{"formula": "Li4RhZrO6", "space_group": "C2", "property": "band gap", "method": {"name": "HSE06, without phonons or spin–orbit coupling", "program": "dft", "known_error": "In our one test on a magnet of a 4d or 5d metal HSE06's gap was about 2 eV wider than the measured one, and in 44 magnetic insulators of 3d metals it missed by 0.7 eV on average."}, "notes": ["The least direct gap is taken within one spin.", "HSE06's band edges were sought on its k-mesh, at points where the ground state's bands lie at or near their edges, and where its own levels pointed to a narrower gap. So a place that symmetry doesn't fix is usually taken from those bands, and is only rough.", "An atomic sphere holds only a third to three quarters of a 4d or 5d ion's spin.", "Coordinates of k are in the reciprocal axes of the conventional cell.", "The remaining notes are on the crystal's structure and ground state.", "r²SCAN can choose the wrong magnetic order, or give one to a crystal that really has none."], "caution": "Some of these results are doubtful; see the notes after them.", "structure": {"cell": {"a": 5.175, "b": 8.994, "c": 5.169, "beta": 108.62}, "sites": [["Li", "2a", 0, 0, 0], ["Li", "2a", 0, 0.3129, 0], ["Li", "2a", 0, 0.6856, 0], ["Li", "2b", 0, 0.1617, 0.5], ["Rh", "2b", 0, 0.8282, 0.5], ["Zr", "2b", 0, 0.4989, 0.5], ["O", "4c", 0.235, 0.6673, 0.744], ["O", "4c", 0.2417, 0.8319, 0.2666], ["O", "4c", 0.2401, 0.9861, 0.7359]], "relaxed_in": "r²SCAN", "starting_structure": "a calculated one from the Open Quantum Materials Database"}, "values": {"band_gap_eV": 1.76, "gap_type": "indirect", "valence_top_at": "zone-boundary point k = (0.5, 0.5, 0)", "conduction_bottom_at": "near k = (0.24, 0.8, 0.27)", "least_direct_gap_eV": 1.8, "least_direct_gap_at": "zone-boundary point k = (0.5, 0.5, 0)", "sizes_of_the_largest_moments_within_atomic_spheres_μB": {"Rh": 0.59}}, "ground_state": {"method": "r²SCAN", "program": "dft", "energy_above_hull_meV_per_atom": 29, "band_gap_eV": 0.3, "magnetic_order": "ferromagnetic", "kind_of_order_is_decided_in_this_method": false}, "notes_on_the_results": {"notes": ["Both edges belong to the minority spin.", "HSE06 can hold up moments and open a false gap in a compound of a 4d or 5d metal that is really a metal, as many ruthenates and molybdates are.", "The remaining notes are on the crystal's structure and ground state.", "The magnetic order is undecided, since an order that lay near or below parallel spins in rougher runs has no final run on this structure.", "A distortion to a lower symmetry strains the crystal by up to 0.3% and shifts atoms by up to 0.05 Å, which is averaged out in the structure that is given.", "The ground state leaves out spin–orbit coupling, which is strong on Rh, and can change or remove the moments, and with them the order and any gap."]}, "run_times": {"this_property": ["HSE06 single point with band energies (12 atoms, 4×4×4 k-mesh, bands at 5 k-points, spin-polarised): 43 s on 16 vCPUs (Intel Xeon)."]}}